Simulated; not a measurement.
{"formula": "MgMo2O5", "space_group": "Cmcm", "property": "surface energy and band edges", "of": {"face": "(1 0 0)", "termination": "half a plane of MgMo2O5, with MgMo2O5 at 1.91 Å beneath it as cut"}, "method": {"name": "r²SCAN+U (U = 2.7 eV on Mo) on a slab", "program": "dft", "known_error": "Magnets with a gap are untested, and on ten faces of other crystals ionisation energies were on average 0.8 eV too low in r²SCAN and 0.4 eV off in HSE06, and up to 1.7 and 1.1 too low. No slab in those tests had a U."}, "notes": ["The slab was started in the crystal's magnetic order, and no other was tried at the face.", "The band edges are the crystal's own, and leave out the face's states in the gap.", "The moments are sizes, for each element's outermost atoms, however deep those lie. Each is within a sphere whose radius is about 0.4 of its atom's shortest bond, so a change in that bond at the face changes the value by that alone.", "The cut leaves half of one plane on each side, and a face that ends in a whole plane can have very different values.", "The cut breaks 7.6 Mo–O (1.99 Å) and 3.8 Mg–O (2.08 Å) bonds per nm², for the two new faces together.", "The slab is bare and stoichiometric. A learned potential (PET-OMat) chose its cut and starting positions, from which r²SCAN+U relaxed it, with its middle held. A reconstruction may have been missed.", "The remaining notes are on the crystal's structure and ground state.", "The gap in r²SCAN+U may be too narrow, but a U on Mo or W can also open a gap in a crystal that is really a metal.", "r²SCAN+U can choose the wrong magnetic order, or give one to a crystal that really has none."], "caution": "Some of these results are doubtful; see the notes after them.", "structure": {"cell": {"a": 3.812, "b": 10.216, "c": 10.335}, "sites": [["Mg", "4c", 0, 0.1883, 0.25], ["Mo", "8f", 0, 0.1332, 0.5689], ["O", "4c", 0, 0.7693, 0.25], ["O", "8f", 0, 0.0448, 0.1152], ["O", "8f", 0, 0.3113, 0.0607]], "relaxed_in": "r²SCAN+U (U = 2.7 eV on Mo)", "starting_structure": "a calculated one from the Alexandria database", "slab": {"atoms": 288, "thickness_A": 17.2, "surface_cell": {"a": 10.34, "b": 20.43, "gamma": 90.0}}}, "values": {"surface_energy_J_per_m2": 0.9, "ionisation_energy_eV": 4.63, "electron_affinity_eV": 2.95, "gap_at_face_eV": 1.1, "filled_surface_states_above_valence_top_eV": 0.1, "empty_surface_states_below_conduction_bottom_eV": 0.48, "tensile_surface_stress_averaged_over_directions_N_per_m": 1.4, "outer_atoms_move_out_from_slab_middle_A": {"O": {"least": -0.12, "greatest": 0.27}, "Mg": -0.16, "Mo": -0.02}, "moment_within_spheres_of_topmost_atoms_μB": {"Mo": 0.98}, "their_moment_within_spheres_in_the_crystal_μB": {"Mo": 1.01}}, "ground_state": {"method": "r²SCAN+U", "program": "dft", "energy_above_hull_meV_per_atom": 95, "magnetic_order": "antiferromagnetic"}, "notes_on_the_results": {"notes": ["A calculation of the band edges in HSE06 failed.", "In the slab's middle, the orbitals that have a U started from the crystal's own filling. Near its faces they went on from a thinner slab's, which had started from that too. The free atoms were slightly shaken. Some or all of the outer Mo ions ended in another filling than the crystal's. The outer ions' other fillings weren't searched, and one may lie lower.", "Another cut of this face gives 0.89 J/m².", "The remaining notes are on the crystal's structure and ground state.", "A U works against bonds between atoms of Mo or W, and favours moments in their place. In this crystal, atoms of Mo or W have moments, and their polyhedra share edges or faces. Not all such neighbours really bond. But if these do, their moments, their couplings and the gap may be false, and a form with shorter bonds may be more stable. An oxide may also seem much more stable than it is: of 36 with such moments, the U lowered the energy above the hull in 28, and by over 100 meV per atom in 11."]}, "run_times": {"this_property": ["The learned potential PET-OMat, first guess at the structure, which DFT may not use (32 atoms): 11 s on 4 vCPUs (AMD EPYC).", "The learned potential PET-OMat, screening and relaxations of candidate slabs, 5 runs: from 9 s (at most 96 atoms) to 12 min (at most 200 atoms, 7 faces) on 16 vCPUs (AMD EPYC), summing to 24 min.", "r²SCAN+U relaxation in a fixed cell, 11 runs (spin-polarised): from 40 s (32 atoms, 26 k-points, 6 steps) to 17 min (288 atoms, 2 k-points, cell with vacuum, 7 steps) on 16 vCPUs (AMD EPYC), summing to 69 min.", "r²SCAN+U single point, 15 runs (spin-polarised): from 15 s (32 atoms, 36 k-points) to 6.0 min (288 atoms, 2 k-points, cell with vacuum) on 16 vCPUs (AMD EPYC), summing to 27 min.", "r²SCAN+U single point with band energies, 5 runs (spin-polarised): from 11 s (32 atoms, 24 k-points, bands at 1 k-point) to 25 min (288 atoms, 2 k-points, bands at 10 k-points, cell with vacuum) on 16 vCPUs (AMD EPYC), summing to 56 min.", "HSE06 single point with band energies, 2 runs (32 atoms, 24 k-points, bands at 3 k-points, spin-polarised): 63 s to 1.8 min each on 16 vCPUs (AMD EPYC).", "PBEsol+U single point, 2 runs (32 atoms, 6 k-points, spin-polarised): 10 to 12 s each on 4 vCPUs (AMD EPYC).", "PBEsol+U search for the lowest filling of the orbitals (32 atoms, 6 k-points, spin-polarised, light settings): 66 s on 4 vCPUs (AMD EPYC).", "HSE06 single point, unfinished (64 atoms, 6 k-points, spin-polarised, cell with vacuum): 10 h on 16 vCPUs (AMD EPYC).", "HSE06 single point, out of memory, 2 runs (192 atoms, 2 k-points, spin-polarised, cell with vacuum): 31 to 38 s each on 16 vCPUs (AMD EPYC).", "HSE06 single point (64 atoms, 6 k-points, spin-polarised, cell with vacuum): 61 min on 16 vCPUs (AMD EPYC).", "Together these used 224 vCPU-hours.", "These runs were for 4 cuts of its faces together."]}}